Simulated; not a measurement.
{"formula": "Y2Au5Al8Si2", "space_group": "Cmmm", "property": "optical response and colour of a metal", "method": {"name": "r²SCAN", "program": "dft", "known_error": "In our tests on 21 metals, its reflectance near 633 nm missed the measured one by 4 percentage points in the median, but by 19 to 28 in copper, TiN and AuAl₂, and in an earlier test by 38 in VN."}, "notes": ["The spectrum is that of independent particles, without local fields or spin–orbit coupling. The free electrons' damping isn't calculated, but taken as 0.1 eV. The transitions between bands are smeared by 0.1 eV, and their lifetimes, which would smooth peaks and dips, are left out.", "A reflectance is a flat surface's at normal incidence, and the colour is that of its mirror reflection in daylight. They and ε are means over polarisations. The film is free-standing and has that mean ε, and the sunlight is AM1.5G. The sphere is far smaller than the wavelength, and a value for a range is a mean over photon energy. The dip is the lowest clear local minimum from 390 to 750 nm, and its place is only rough.", "r²SCAN puts the filled d bands of Au too high, so any transitions from them begin too low, in a true metal by some tenths of an eV.", "The lowest plasmon is taken as the first energy at which ε₁ rises through zero with an ε₂ under 2, or under 5 if that zero is sharp. The strongest peak of energy loss can lie far higher. Over 8 eV ε₁ often grazes zero, so the plasmon can be many eV wide, and another zero could have counted. Its energy hasn't been tested against measurement."], "values": {"unscreened_plasma_energy_of_free_electrons_eV": 4.86, "least_unscreened_plasma_energy_over_polarisations_eV": 3.24, "polarisation_of_plasmon_and_onset": "along c", "lowest_plasmon_eV": 15.35, "interband_onset_eV": null, "reflectance_percent": {"450 nm": 38, "550 nm": 41, "633 nm": 55, "650 nm": 57}, "permittivity_at_633_nm": {"ε1": -5.0, "ε2": 9.4}, "dip_in_reflectance": {"wavelength_nm": 480, "reflectance_percent": 37}, "interband_ε2": {"0.5 eV": 82, "0.75 eV": 57, "1 eV": 37, "1.25 eV": 23, "1.5 eV": 15, "2 eV": 8.9, "3 eV": 14, "5 eV": 7.1}, "plasmonic_quality_−ε1/ε2_at_633_nm": 0.54, "colour_CIELAB": {"L*": 72, "a*": 9, "b*": 6, "C*": 10}, "sunlight_absorbed_by_an_opaque_piece_percent": 37, "daylight_through_a_10_nm_film_percent": 43, "width_of_hyperbolic_range_eV": 0.0, "absorption_of_a_small_sphere_in_water_um2_per_um3": {"400 to 700 nm": 20, "700 to 1350 nm": 5.2}, "mean_interband_ε2_from_800_to_2500_nm": 40}, "structure": {"cell": {"a": 4.201, "b": 36.169, "c": 4.185}, "sites": [["Y", "4i", 0, 0.2032, 0], ["Au", "2c", 0.5, 0, 0.5], ["Au", "4i", 0, 0.084, 0], ["Au", "4j", 0, 0.3324, 0.5], ["Al", "4i", 0, 0.3737, 0], ["Al", "4i", 0, 0.4576, 0], ["Al", "4j", 0, 0.0422, 0.5], ["Al", "4j", 0, 0.1267, 0.5], ["Si", "4j", 0, 0.2659, 0.5]], "relaxed_in": "r²SCAN", "starting_structure": "a guess, made by putting other elements into another crystal's structure, and relaxing or resizing it with learned potentials"}, "ground_state": {"method": "r²SCAN", "program": "dft", "energy_above_hull_meV_per_atom": 1, "magnetic_order": "none"}, "notes_on_the_results": {"notes": ["The free electrons' plasma energy is 4.86 eV (5.4 along a, 3.2 along b and 5.6 along c). The plasmon is given for light polarised along c, where the crystal conducts best. That polarisation's ε₁ first rises through zero at 2.12 eV, but with an ε₂ of 6.9 that is too damped to count as a plasmon. The lowest zero that is sharp, or has little loss, is the plasmon at 15.35 eV.", "Up to 8 eV, the mean ε₂ of the transitions between bands has a local peak of 16 at 3.3 eV. For light polarised along c, the ε₂ of the transitions between bands is already over 1 at 0.3 eV, the lowest energy that is looked at, so no onset is given. A clear window, in which it stays under 1 just above the plasmon, is looked for only where the plasmon lies under 5 eV.", "At 633 nm, by axis, ε is −7.7 + 11i along a, −4.3 + 11i along b and −3.1 + 6.8i along c. Depending on the polarisation, it reflects 62% along a, 53% along b and 48% along c, a contrast of 14 points.", "Between 0.5 and 5 eV, a small sphere of it in water absorbs with its most prominent peak at 2.12 eV, where its cross-section for each volume is 24 μm² per μm³ and ε is −0.04 + 6.9i for the polarisation that absorbs most. By 5 eV that cross-section has risen further, to 75. The sphere's plasmon needs ε₁ near −3.5 and a small ε₂.", "From 2.13 eV to 2.48 eV, ε₁ is negative for one polarisation and positive for another, and that is the widest of several such stretches. But to count as hyperbolic it has to be larger in size than ε₂ in both, and no such range is 0.05 eV wide. Within that stretch it comes nearest at 2.30 eV, where ε is −1.9 + 8.8i along a, 0.69 + 9.8i along b and 1.8 + 8.2i along c."]}, "run_times": {"this_property": ["r²SCAN single point with independent-particle optics (17 atoms, 216 k-points, 108-point k-mesh for the optics, 180 bands, k·p interpolation between the k-points): 51 s on 16 vCPUs (AMD EPYC)."]}}